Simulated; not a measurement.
{"formula": "Sc4Mo2Ga3C3", "space_group": "C2/c", "property": "relaxed structure and formation energy", "method": {"name": "r²SCAN", "program": "dft", "known_error": "On alloys and other crystals with few anions or none in our tests, it missed measured formation enthalpies by 0.05 eV per atom and volumes by 1.5% on average. Its competing phases and elements may have used any of our builds. Put on one zero, their energies agreed within 0.13 meV per atom in nine of ten, but about one magnetic run in fifty ended in another state."}, "notes": ["A learned potential took the relaxation's first steps, and DFT finished it. No distortion of lower symmetry was looked for, except any that an order of spins or orbitals brings, so the crystal may be unstable against one.", "The hull is built from a list of measured and predicted phases of these elements, in the same method. Most of those were relaxed by a learned potential and then loosely by DFT, which in a few left the potential's cell as it was.", "In our tests the cohesive energies of 22 transition metals missed by 0.4 eV per atom on average, and a compound carries its elements' errors in proportion.", "The states at the Fermi level are averaged over about 0.1 eV.", "A label such as Sc1 counts that element's sites, in the structure's order.", "Our list of phases has no other structure of this formula, so none was compared."], "structure": {"cell": {"a": 9.667, "b": 5.626, "c": 13.842, "beta": 103.98}, "sites": [["Sc", "8f", 0.1158, 0.0731, 0.096], ["Sc", "8f", 0.2121, 0.0898, 0.4038], ["Mo", "8f", 0.0619, 0.4131, 0.9259], ["Ga", "4e", 0, 0.8526, 0.25], ["Ga", "8f", 0.135, 0.4481, 0.2478], ["C", "4c", 0.25, 0.25, 0], ["C", "8f", 0.0799, 0.2598, 0.5]], "relaxed_in": "r²SCAN", "before_relaxation": {"source": "a calculated one from the Open Quantum Materials Database", "space_group": "C2/c", "cell": {"a": 9.665, "b": 5.624, "c": 13.985, "beta": 103.8}, "sites": [["Sc", "8f", 0.1155, 0.0736, 0.0948], ["Sc", "8f", 0.213, 0.0886, 0.405], ["Mo", "8f", 0.062, 0.4131, 0.9256], ["Ga", "4e", 0, 0.8554, 0.25], ["Ga", "8f", 0.1378, 0.4425, 0.2478], ["C", "4c", 0.25, 0.25, 0], ["C", "8f", 0.08, 0.2595, 0.5]]}}, "values": {"formation_energy_eV_per_atom": -0.641, "energy_above_hull_meV_per_atom": 0, "cohesive_energy_eV_per_atom": 5.54, "band_gap_eV": 0.0, "states_at_fermi_level_per_eV_per_atom": 0.38, "unenhanced_sommerfeld_coefficient_mJ_per_K2_per_mol_of_atoms": 0.89, "density_g_per_cm3": 5.61, "volume_Å3_per_atom": 15.22, "magnetic_order": "none", "dimensions_of_bonding": 3, "is_polar": false, "nearest_neighbours_Å": {"Mo–C": 2.07, "Sc–C": 2.27, "Ga–Ga": 2.62}, "neighbours": {"Sc1 and Sc2": "3 C at 2.27 to 2.31 Å, 3 Ga at 2.90 to 2.95 Å, 4 Mo at 2.97 to 3.34 Å and 5 Sc at 3.14 to 3.35 Å", "Mo": "3 C (1 at 2.07 and 2 at 2.09 Å), 1 Mo at 2.79 Å, 3 Ga (1 at 2.79, 1 at 2.80 and 1 at 2.83 Å) and 8 Sc at 2.97 to 3.34 Å", "Ga1 and Ga2": "2 Ga at 2.62 to 2.63 Å, 2 Mo at 2.79 to 2.83 Å and 4 Sc at 2.90 to 2.95 Å", "C1": "2 Mo at 2.07 Å (180° apart) and 4 Sc (2 at 2.30 and 2 at 2.31 Å) [CMo₂Sc₄ octahedron, angles 85 to 95°]", "C2": "2 Mo at 2.09 Å and 4 Sc (2 at 2.27 and 2 at 2.29 Å) [CMo₂Sc₄ octahedron, angles 84 to 99°]"}, "lowest_mixture_of_other_formulas": [{"formula": "Sc2Mo2C3", "space_group": "C2/m", "share_of_atoms": 0.515, "formation_energy_eV_per_atom": -0.527, "structure_is_from": "OQMD"}, {"formula": "Sc3Ga5", "space_group": "Pnma", "share_of_atoms": 0.353, "formation_energy_eV_per_atom": -0.655, "structure_is_from": "the Materials Project"}, {"formula": "Sc3GaC", "space_group": "Pm-3m", "share_of_atoms": 0.073, "formation_energy_eV_per_atom": -0.786, "structure_is_from": "the Materials Project"}, {"formula": "Sc2Mo4Ga3C3", "space_group": "C2/c", "share_of_atoms": 0.059, "formation_energy_eV_per_atom": -0.454, "structure_is_from": "OQMD"}], "energy_above_that_mixture_meV_per_atom": -54}, "notes_on_the_results": {"notes": ["Through its 3 C, each Sc shares edges with 2 Sc and 1 Mo, and corners with 5 Sc (Sc–C–Sc 88 to 180°) and 4 Mo. Through its 3 C, Mo shares edges with 2 Sc and 1 Mo, and corners with 8 Sc and 1 Mo (Mo–C–Mo 180°). That count leaves out Ga.", "The formation energy is relative to hcp Sc (ferromagnetic in r²SCAN, unlike the real metal; the moments lower that metal by about 40 meV per Sc atom), bcc Mo, α-Ga and graphite.", "The relaxed crystal is itself among the listed phases, one from OQMD.", "No lower state came from starting with parallel or opposed spins."]}, "run_times": {"relaxation_and_ground_state": ["The learned potential PET-MAD, first guess at the structure, which DFT may not use (24 atoms): 13 s on 4 vCPUs (AMD EPYC).", "r²SCAN single point, 13 runs: from 7 s (24 atoms, 90 k-points, light settings) to 61 s (48 atoms, 60 k-points, spin-polarised, light settings) on 16 vCPUs, summing to 5.6 min.", "r²SCAN relaxation (24 atoms, 120 k-points, 5 steps): 22 s on 16 vCPUs (AMD EPYC).", "r²SCAN single point with band energies (24 atoms, 144 k-points, bands at 164 k-points): 40 s on 16 vCPUs (Intel Xeon).", "Together these used 1.8 vCPU-hours."]}}